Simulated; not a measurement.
{"formula": "YSc2Pd4Al", "space_group": "R-3m", "property": "relaxed structure and formation energy", "method": {"name": "r²SCAN", "program": "dft", "known_error": "On alloys and other crystals with few anions or none in our tests, it missed measured formation enthalpies by 0.05 eV per atom and volumes by 1.5% on average. Its competing phases and elements may have used any of our builds. Put on one zero, their energies agreed within 0.13 meV per atom in nine of ten, but about one magnetic run in fifty ended in another state."}, "notes": ["A learned potential took the relaxation's first steps, and DFT finished it. No distortion of lower symmetry was looked for, except any that an order of spins or orbitals brings, so the crystal may be unstable against one.", "The hull is built from a list of measured and predicted phases of these elements, in the same method. Most of those were relaxed by a learned potential and then loosely by DFT, which in a few left the potential's cell as it was.", "In our tests the cohesive energies of 22 transition metals missed by 0.4 eV per atom on average, and a compound carries its elements' errors in proportion.", "The states at the Fermi level are averaged over about 0.1 eV.", "A label such as Pd1 counts that element's sites, in the structure's order.", "Our list of phases has no other structure of this formula, so none was compared."], "values": {"formation_energy_eV_per_atom": -0.897, "energy_above_hull_meV_per_atom": 42, "cohesive_energy_eV_per_atom": 4.92, "band_gap_eV": 0.0, "states_at_fermi_level_per_eV_per_atom": 0.56, "unenhanced_sommerfeld_coefficient_mJ_per_K2_per_mol_of_atoms": 1.31, "density_g_per_cm3": 7.24, "volume_Å3_per_atom": 18.09, "magnetic_order": "none", "dimensions_of_bonding": 3, "is_polar": false, "nearest_neighbours_Å": {"Pd–Al": 2.53, "Sc–Pd": 2.7, "Y–Pd": 3.02}, "neighbours": {"Y": "8 Pd (6 at 3.02 and 2 at 3.08 Å) and 6 Sc at 3.43 Å", "Sc": "7 Pd (1 at 2.70, 3 at 2.75 and 3 at 2.80 Å), 3 Al at 3.20 Å and 3 Y at 3.43 Å", "Pd1": "4 Sc (1 at 2.70 and 3 at 2.80 Å), 3 Al at 2.79 Å, 1 Y at 3.08 Å and 6 Pd (3 at 3.11 and 3 at 3.19 Å)", "Pd2": "1 Al at 2.53 Å, 3 Sc at 2.75 Å, 3 Y at 3.02 Å and 3 Pd at 3.11 Å", "Al": "8 Pd (2 at 2.53 and 6 at 2.79 Å) and 6 Sc at 3.20 Å"}, "lowest_mixture_of_other_formulas": [{"formula": "ScPd2Al", "space_group": "Fm-3m", "share_of_atoms": 0.5, "formation_energy_eV_per_atom": -0.965, "structure_is_from": "the Materials Project"}, {"formula": "ScPd", "space_group": "Pm-3m", "share_of_atoms": 0.25, "formation_energy_eV_per_atom": -0.908, "structure_is_from": "the Materials Project"}, {"formula": "YPd", "space_group": "Cmcm", "share_of_atoms": 0.25, "formation_energy_eV_per_atom": -0.921, "structure_is_from": "the Materials Project"}], "energy_above_that_mixture_meV_per_atom": 42}, "structure": {"cell": {"a": 4.585, "c": 23.851}, "sites": [["Y", "3a", 0, 0, 0], ["Sc", "6c", 0, 0, 0.2422], ["Pd", "6c", 0, 0, 0.1292], ["Pd", "6c", 0, 0, 0.394], ["Al", "3b", 0, 0, 0.5]], "relaxed_in": "r²SCAN", "before_relaxation": {"source": "a calculated one from the Alexandria database", "space_group": "R-3m", "cell": {"a": 4.621, "c": 23.822}, "sites": [["Y", "3a", 0, 0, 0], ["Sc", "6c", 0, 0, 0.2431], ["Pd", "6c", 0, 0, 0.129], ["Pd", "6c", 0, 0, 0.3922], ["Al", "3b", 0, 0, 0.5]]}}, "notes_on_the_results": {"notes": ["The formation energy is relative to hcp Y (ferromagnetic in r²SCAN, unlike the real metal; the moments lower that metal by about 40 meV per Y atom), hcp Sc (ferromagnetic in r²SCAN, unlike the real metal; the moments lower that metal by about 40 meV per Sc atom), fcc Pd (ferromagnetic in r²SCAN, unlike the real metal; the moments lower that metal by about 10 meV per Pd atom) and fcc Al.", "No lower state came from starting with parallel or opposed spins."]}, "run_times": {"relaxation_and_ground_state": ["The learned potential PET-MAD, first guess at the structure, which DFT may not use (8 atoms): 11 s on 4 vCPUs (AMD EPYC).", "r²SCAN single point, 9 runs: from 9 s (8 atoms, 64 k-points, spin-polarised) to 28 s (16 atoms, 128 k-points, spin-polarised, light settings) on 4 vCPUs (AMD EPYC), summing to 2.6 min.", "r²SCAN single point, 2 runs (16 atoms, 128 k-points, spin-polarised, light settings): 17 to 18 s each on 16 vCPUs (AMD EPYC).", "r²SCAN relaxation (8 atoms, 256 k-points, 5 steps): 20 s on 4 vCPUs (AMD EPYC).", "r²SCAN single point with band energies (8 atoms, 392 k-points, bands at 154 k-points): 11 s on 16 vCPUs (AMD EPYC).", "Together these used 25 vCPU-minutes."]}}